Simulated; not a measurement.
{"formula": "KAgCoCl5", "space_group": "C2/c", "property": "effective masses", "method": {"name": "r²SCAN+U+rVV10 without spin–orbit coupling or phonons, as the bare bands' conductivity masses, averaged over each edge's carriers at 300 K", "program": "The DFT code and BoltzTraP2 26.3.1"}, "notes": ["A carrier's mass is the harmonic mean over directions.", "The distance to the next band is the least at one k-point, among the states within 0.1 eV of the edge.", "The moments are held in their order, which a real crystal may have lost at 300 K. Another order, even of nearly the same energy, can halve or double a heavy mass.", "Values are capped at 50 mₑ. A heavier mass is only rough, and the interpolation's noise can make it far too light.", "These masses can depend strongly on the U, and with the same U two codes differed by a quarter in one of our tests. Real carriers in such a crystal may hop as small polarons, which are left out.", "The remaining notes are on the crystal's structure and ground state.", "A non-collinear magnetic order, of which none was calculated, may be lower.", "In our tests on five chlorides and bromides, the gap in r²SCAN with a U was up to 1.5 eV too narrow.", "r²SCAN+U+rVV10 can choose the wrong magnetic order, or give one to a crystal that really has none."], "caution": "Some of these results are doubtful; see the notes after them.", "structure": {"cell": {"a": 8.836, "b": 11.266, "c": 8.869, "beta": 110.76}, "sites": [["K", "4e", 0, 0.3607, 0.25], ["Ag", "4a", 0, 0, 0], ["Co", "4e", 0, 0.6966, 0.25], ["Cl", "4e", 0, 0.0802, 0.25], ["Cl", "8f", 0.1301, 0.194, 0.6156], ["Cl", "8f", 0.1718, 0.4149, 0.949]], "relaxed_in": "r²SCAN+U+rVV10 (U = 2.3 eV on Co)", "starting_structure": "a calculated one from the Alexandria database"}, "values": {"electron_mass_mₑ": 1.6, "electron_masses_by_direction_mₑ": {"along c": 0.55, "along b": "over 50", "normal to the bc plane": "over 50"}, "electron_density_of_states_mass_mₑ": 7.1, "effective_density_of_conduction_states_at_300_K_per_cm3": 4.7e+20, "distance_to_the_next_conduction_band_of_its_spin_eV": 0.0, "hole_mass_mₑ": 4.0, "hole_masses_by_direction_mₑ": {"at 2° from c": 1.6, "along b": 17, "at 2° from the normal to the bc plane": 22}, "hole_density_of_states_mass_mₑ": 8.0, "effective_density_of_valence_states_at_300_K_per_cm3": 5.7e+20, "distance_to_the_next_valence_band_of_its_spin_eV": 0.0}, "ground_state": {"method": "r²SCAN+U+rVV10", "program": "dft", "energy_above_hull_meV_per_atom": 50, "magnetic_order": "antiferromagnetic", "kind_of_order_is_decided_in_this_method": false}, "notes_on_the_results": {"notes": ["Electrons: 0.55 mₑ along c, 110 along b and 130 normal to the bc plane, with a harmonic mean of 1.63. Their density-of-states mass, with all bands and valleys, is 7.07 mₑ. At the edge's own wavevector, the next band of its spin lies 0.01 eV higher. Among the states within 0.1 eV of the edge, that vertical distance falls to zero.", "Two bands of one spin meet at the valence top, to within 5 meV.", "The gap of these bands, 0.35 eV, is well under HSE06's, 1.24, but HSE06 can overstate the gaps of such compounds, so either may be the nearer.", "The real crystal may be a metal, without these band edges.", "The magnetic cell is twice as large as the crystal's primitive cell. That folds the bands, so the next band can be the same one, brought from another wavevector.", "The remaining notes are on the crystal's structure and ground state.", "The magnetic order is undecided, since the lowest states are too close to rank with confidence."], "on_the_method": {"known_error": "We have no test on magnets or on bands as narrow as its holes', whose masses depend strongly on the functional and the U, and whose real carriers often hop as small polarons."}}, "run_times": {"this_property": ["r²SCAN+U+rVV10 single point with band energies, 9 runs (32 atoms, 120 k-points, spin-polarised): from 2.1 min (bands at 24 k-points) to 11 min (bands at 160 k-points) on 16 vCPUs, summing to 68 min.", "BoltzTraP2, band interpolation and Boltzmann transport (32 atoms, 16 bands, 673 irreducible k-points): 9 s on 4 vCPUs (AMD EPYC).", "Together these used 18 vCPU-hours."]}}